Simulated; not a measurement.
{"formula": "KCrSe2", "space_group": "R-3m", "property": "effective masses", "method": {"name": "r²SCAN without spin–orbit coupling or phonons, as the bare bands' conductivity masses, averaged over each edge's carriers at 300 K", "program": "The DFT code and BoltzTraP2 26.3.1", "known_error": "We have no test on magnets, whose masses depend strongly on the functional."}, "notes": ["A carrier's mass is the harmonic mean over directions.", "The distance to the next band is the least at one k-point, among the states within 0.1 eV of the edge.", "A density-of-states mass is that of one band with both spins which would hold as many carriers.", "Spin–orbit coupling splits a degenerate valence top, and can make the holes' density-of-states mass lighter.", "The moments are held in their order, which a real crystal may have lost at 300 K. Another order, even of nearly the same energy, can halve or double a heavy mass.", "Coordinates of k are in the reciprocal axes of the conventional cell.", "The remaining notes are on the crystal's structure and ground state.", "r²SCAN can choose the wrong magnetic order, or give one to a crystal that really has none."], "caution": "The crystal's structure or ground state is in some doubt; see the notes after the results.", "values": {"electron_mass_mₑ": 0.52, "electron_masses_by_direction_mₑ": {"in the ab plane": 0.43, "along c": 0.87}, "electron_density_of_states_mass_mₑ": 1.1, "effective_density_of_conduction_states_at_300_K_per_cm3": 2.8e+19, "conduction_bottom_at": "near k = (0.25, 0, 0.8)", "distance_to_the_next_conduction_band_of_its_spin_eV": 0.76, "distance_to_the_conduction_bottom_of_the_other_spin_eV": 0.74, "hole_mass_mₑ": 1.8, "hole_masses_by_direction_mₑ": {"in the ab plane": 1.3, "along c": 6.0}, "hole_density_of_states_mass_mₑ": 2.1, "effective_density_of_valence_states_at_300_K_per_cm3": 7.7e+19, "valence_top_at": "Γ", "distance_to_the_next_valence_band_of_its_spin_eV": 0.0, "distance_to_the_valence_top_of_the_other_spin_eV": 0.12}, "structure": {"cell": {"a": 3.835, "c": 22.163}, "sites": [["K", "3a", 0, 0, 0], ["Cr", "3b", 0, 0, 0.5], ["Se", "6c", 0, 0, 0.2269]], "relaxed_in": "r²SCAN", "starting_structure": "a calculated one from the Alexandria database"}, "ground_state": {"method": "r²SCAN", "program": "dft", "energy_above_hull_meV_per_atom": 0, "magnetic_order": "ferromagnetic", "kind_of_order_is_decided_in_this_method": false}, "notes_on_the_results": {"notes": ["Two bands of one spin meet at the valence top, to within 5 meV.", "The remaining notes are on the crystal's structure and ground state.", "The magnetic order is undecided, since the lowest states are too close to rank with confidence.", "The gap depends on the order: in r²SCAN and on the same k-points, another state, with opposed spins and no net moment, has a gap that is 0.13 eV wider.", "Without a U, the gap in r²SCAN of a compound with moments on an open d shell can be several times too narrow."]}, "run_times": {"this_property": ["r²SCAN single point with band energies, 4 runs (4 atoms, 400 k-points, spin-polarised): from 12 s (bands at 66 k-points) to 27 s (bands at 243 k-points) on 4 vCPUs (Intel Xeon), summing to 78 s.", "r²SCAN single point with band energies, 3 runs (4 atoms, 400 k-points, spin-polarised): from 11 s (bands at 277 k-points) to 23 s (bands at 320 k-points) on 16 vCPUs (Intel Xeon), summing to 53 s.", "BoltzTraP2, band interpolation and Boltzmann transport (4 atoms, 6 bands, 753 irreducible k-points): 37 s on 4 vCPUs (Intel Xeon).", "Together these used 22 vCPU-minutes."]}}